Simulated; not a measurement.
{"formula": "C10H8BrS8", "space_group": "C2/c", "property": "Bader charges", "method": {"name": "r²SCAN+rVV10, with Bader's analysis of the density", "program": "our DFT code", "known_error": "In our tests on over 100 crystals, our DFT code's and VASP's mean charges of an element differed by 0.01 e in the median, and by about 0.3 e at most, in perchlorates, where our DFT code's match a calculation with all the electrons."}, "notes": ["Sites are numbered by element in the order of the structure's list, and are given only where an element's atoms differ by 0.05 e or more.", "A Bader charge is not an oxidation state: in a salt it's usually smaller, and in an alloy it also counts how the atoms share the space.", "Our own script averages the atoms' charges, and gives any maximum of the density on a bond between two like atoms of a non-metal or metalloid to those atoms.", "Electrons between the atoms, as in an electride, count as an atom's unless the density has a maximum there."], "caution": "The crystal's structure or ground state is in some doubt; see the notes after the results.", "structure": {"cell": {"a": 12.638, "b": 10.894, "c": 11.128, "beta": 102.19}, "sites": [["C", "8f", 0.0338, 0.0026, 0.0574], ["C", "8f", 0.1551, 0.0735, 0.2594], ["C", "8f", 0.1591, 0.052, 0.7635], ["C", "8f", 0.1632, 0.4257, 0.5649], ["C", "8f", 0.1928, 0.4556, 0.0105], ["H", "8f", 0.1142, 0.3722, 0.4901], ["H", "8f", 0.1191, 0.4031, 0.975], ["H", "8f", 0.1176, 0.4426, 0.6366], ["H", "8f", 0.2335, 0.4719, 0.9349], ["S", "8f", 0.0761, 0.1399, 0.1285], ["S", "8f", 0.0845, 0.1285, 0.6361], ["S", "8f", 0.2214, 0.1714, 0.3731], ["S", "8f", 0.2248, 0.1481, 0.8791], ["Br", "4e", 0, 0.4126, 0.25]], "relaxed_in": "r²SCAN+rVV10", "starting_structure": "a measured one from the Crystallography Open Database"}, "values": {"mean_charges_e": {"C": -0.24, "H": 0.1, "S": 0.29, "Br": -0.74}, "charges_of_unlike_sites_e": {"C1": -0.35, "C2": -0.31, "C3": -0.33, "C4": -0.12, "C5": -0.08, "S1": 0.4, "S2": 0.35, "S3": 0.21, "S4": 0.2}, "mean_basin_volumes_Å3": {"C": 9.6, "H": 6.2, "S": 22.4, "Br": 42.8}}, "ground_state": {"method": "r²SCAN+rVV10", "program": "our DFT code", "energy_above_hull_meV_per_atom": 196, "magnetic_order": "none"}, "notes_on_the_results": {"notes": ["The remaining notes are on the crystal's structure and ground state.", "The ground state's bands, in r²SCAN+rVV10, touch or overlap only slightly, and that functional can close a real gap."]}, "run_times": {"this_property": ["Our DFT code, r²SCAN+rVV10 single point with Bader charges (54 atoms, 147 k-points): 31 s on 16 vCPUs (AMD EPYC)."]}}